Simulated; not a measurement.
{"formula": "Ta5Si3", "space_group": "I4/mcm", "property": "relaxed structure and ground state", "method": {"name": "r²SCAN", "program": "dft", "spin_orbit_shift_from": {"band gap": "r²SCAN+SOC", "formation energy": "r²SCAN+SOC"}, "in_general": "The crystal is relaxed with density functional theory in a plane-wave PAW code, using r²SCAN, a meta-GGA functional, with spin. DFT starts from a learned potential's guess (PET-MAD or PET-OMat) where that lies near the starting structure, and from the starting structure too where the guess goes far. A few collinear magnetic orders are tried wherever a moment survives, and the relaxation keeps the starting symmetry unless such an order lowers it. All this is at 0 K, for perfectly ordered crystals, without zero-point energy, spin–orbit coupling, a Hubbard U or long-range dispersion forces."}, "structure": {"cell": {"a": 6.528, "c": 11.855}, "sites": [["Ta", "4c", 0, 0, 0], ["Ta", "16l", 0.1651, 0.6651, 0.1499], ["Si", "4a", 0, 0, 0.25], ["Si", "8h", 0.3704, 0.8704, 0]], "relaxed_in": "r²SCAN", "starting_structure": "a measured one from the Crystallography Open Database", "before_relaxation": {"space_group": "I4/mcm", "cell": {"a": 6.517, "c": 11.873}, "sites": [["Ta", "4c", 0, 0, 0], ["Ta", "16l", 0.166, 0.666, 0.15], ["Si", "4a", 0, 0, 0.25], ["Si", "8h", 0.375, 0.875, 0]]}}, "values": {"volume_Å3_per_atom": 15.79, "density_g_per_cm3": 13.0, "formation_energy_eV_per_atom": -0.669, "cohesive_energy_eV_per_atom": 7.39, "band_gap_eV": 0.0, "formation_energy_with_spin_orbit_eV_per_atom": -0.678, "band_gap_with_spin_orbit_eV": 0.0, "magnetic_order": "none"}, "measured": ["Measured at an unlisted temperature: a = 6.517 Å and c = 11.873 Å (Planseeberichte für Pulvermetallurgie 9, 54, 1961; COD 1528331). The relaxed volume is 0.2% larger. In the measured cell, the relaxed fractional coordinates put every atom within 0.05 Å of its measured place. One Si atom's nearest Si in the measured crystal lies at 2.30 Å, and in the relaxed one those two lie 2.39 Å apart. Either the calculation or the measurement may be at fault, since published coordinates are often much less sure than the cell."], "notes_on_the_results": {"notes": ["Relaxed Ta₅Si₃: space group I4/mcm, 16 atoms in the primitive cell, 15.79 Å³ per atom, 13.00 g/cm³", "Neighbours: Ta1 has 6 Si (4 at 2.56 and 2 at 2.96 Å) and 8 Ta at 3.02 Å. Ta2 has 5 Si (1 at 2.60, 2 at 2.63 and 2 at 2.71 Å) and 10 Ta at 2.85 to 3.45 Å. Si1 has 10 Ta (8 at 2.71 and 2 at 2.96 Å). Si2 has 1 Si at 2.39 Å and 8 Ta (2 at 2.56, 2 at 2.60 and 4 at 2.63 Å).", "Formation energy: −0.669 eV per atom, from bcc Ta (space group Im-3m) and Si (space group Fd-3m).", "Cohesive energy: 7.39 eV per atom, from free atoms. The elements' own are Ta 7.96, Si 4.67. The calculated values leave out spin–orbit coupling, which lowers the cohesive energy of this crystal by 0.27 eV per atom, to 7.12. That estimate combines the change in its formation energy with those in the elements' own cohesive energies.", "Magnetism: no moments. No lower state came from starting with parallel spins.", "Band gap (r²SCAN): none, so it is a metal. The density of states at the Fermi level, averaged over about 0.1 eV, is 0.33 per eV per atom.", "In r²SCAN it is a metal with spin–orbit coupling and without it. The coupling raises the density of states at the Fermi level by 0.02 per eV per atom, to 0.35.", "In r²SCAN the coupling lowers the formation energy by 0.009 eV per atom, to −0.678."]}, "run_times": {"this_calculation": ["r²SCAN single point, 4 runs (16 atoms): from 9 s (36 k-points, spin-polarised) to 16 s (147 k-points, spin-polarised, light settings) on 4 vCPUs (AMD EPYC), summing to 50 s.", "r²SCAN single point (16 atoms, 432 k-points): 8 s on 16 vCPUs (AMD EPYC).", "r²SCAN relaxation, 2 runs (16 atoms): 9 s (144 k-points, 5 steps) and 10 s (432 k-points, 3 steps) on 16 vCPUs (AMD EPYC).", "r²SCAN single point with band energies (16 atoms, 200 k-points, bands at 90 k-points): 10 s on 16 vCPUs (AMD EPYC).", "r²SCAN single point with density of states (16 atoms, 75 k-points, 600-point k-mesh for the density of states): 9 s on 16 vCPUs (AMD EPYC).", "r²SCAN+SOC single point with density of states (16 atoms, 75 k-points, 600-point k-mesh for the density of states): 17 s on 16 vCPUs (AMD EPYC).", "Together these used 20 vCPU-minutes."]}}